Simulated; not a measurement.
{"formula": "LaZnAsO", "space_group": "R-3m", "property": "band gap under pressure", "method": {"name": "r²SCAN, from cells of slightly less and more volume with the shape and atoms relaxed, at 0 K", "program": "dft", "known_error": "In our tests of r²SCAN on nine mostly stiff crystals without moments, the gap's dE/d ln V was on average 1.0 eV from the measured one and its dE/dP 7 meV per GPa, though a soft crystal's error per GPa can be many times that."}, "notes": ["The remaining notes are on the crystal's structure and ground state.", "The gap in r²SCAN is typically 20 to 30% too narrow, by our tests."], "caution": "The crystal's structure or ground state is in some doubt; see the notes after the results.", "structure": {"cell": {"a": 4.102, "c": 32.097}, "sites": [["La", "6c", 0, 0, 0.1196], ["Zn", "6c", 0, 0, 0.3044], ["As", "6c", 0, 0, 0.3857], ["O", "6c", 0, 0, 0.1941]], "relaxed_in": "r²SCAN", "starting_structure": "a calculated one from the Alexandria database"}, "values": {"gap_slope_with_pressure_meV_per_GPa": 32.2, "gap_slope_with_log_volume_eV": -2.9, "least_direct_gap_slope_with_log_volume_eV": -2.9, "hydrostatic_bulk_modulus_GPa": 90.1}, "ground_state": {"method": "r²SCAN", "program": "dft", "energy_above_hull_meV_per_atom": 27, "band_gap_eV": 1.25, "magnetic_order": "none"}, "notes_on_the_results": {"notes": ["With 2% less and more volume (steps of 0.02 in ln V), and the shape and atoms relaxed, the pressure changes by +1.89 and −1.72 GPa, which is a bulk modulus of 90.1 GPa. Each 1% of volume changes a by 0.32% and c by 0.36%.", "The r²SCAN gap changes by +58 meV when squeezed and by −58 meV when stretched, so dE/d ln V is −2.90 eV and dE/dP is 32.2 meV per GPa.", "The gap stays direct, so the least direct gap has nearly the same slope.", "The remaining notes are on the crystal's structure and ground state.", "The crystal lies 27 meV per atom above another structure of this formula, one from the Materials Project in space group P4/nmm."]}, "run_times": {"this_property": ["r²SCAN relaxation in a fixed cell, 5 runs (8 atoms, 338 k-points): from 6 s (4 steps) to 12 s (5 steps) on 16 vCPUs (AMD EPYC), summing to 46 s.", "r²SCAN single point with band energies, 3 runs (8 atoms, 100 k-points): from 8 s (bands at 30 k-points) to 9 s (bands at 34 k-points) on 4 vCPUs (AMD EPYC), summing to 26 s.", "Together these used 14 vCPU-minutes."]}}